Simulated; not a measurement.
{"formula": "BiNiIn2O6", "space_group": "R3", "property": "plasma frequency and Fermi velocity", "method": {"name": "r²SCAN+U (U = 2.4 eV on Ni)", "program": "The DFT code and BoltzTraP2 26.3.1", "known_error": "In our tests on 28 metals, its plasma frequencies missed the measured ones by 13% in the median and were mostly too high, most of all in the magnets Fe and FeSn, at 1.7 and 2.6 times the measured."}, "notes": ["BoltzTraP2 interpolated the bands from 294 irreducible k-points. The sums over the Fermi surface are at 300 K, without spin–orbit coupling. The plasma frequency is Drude's, unscreened. All electrons are taken to have one mean free path λ, which isn't calculated. Correlations that make electrons heavier are left out.", "These figures depend on the U, and this method can leave a real Mott insulator metallic.", "These are the figures of the magnetic order that is given, and can change much with that order.", "The remaining notes are on the crystal's structure and ground state.", "r²SCAN+U can choose the wrong magnetic order, or give one to a crystal that really has none."], "caution": "The crystal's structure or ground state is in some doubt; see the notes after the results.", "structure": {"cell": {"a": 5.506, "c": 14.527}, "sites": [["Bi", "3a", 0, 0, 0], ["Ni", "3a", 0, 0, 0.4908], ["In", "3a", 0, 0, 0.2794], ["In", "3a", 0, 0, 0.7868], ["O", "9b", 0.0104, 0.2895, 0.3935], ["O", "9b", 0.0355, 0.6775, 0.5566]], "relaxed_in": "r²SCAN+U (U = 2.4 eV on Ni)", "starting_structure": "a calculated one from the Alexandria database"}, "values": {"plasma_frequency_eV": 1.14, "rms_fermi_velocity_1e5_m_per_s": 2.0, "resistivity_times_mean_free_path_1e-16_ohm_m2": 110, "lowest_plasma_frequency_eV": 1.07, "highest_plasma_frequency_eV": 1.27, "resistivity_times_mean_free_path_along_best_axis_1e-16_ohm_m2": 79.9, "resistivity_times_mean_free_path_along_worst_axis_1e-16_ohm_m2": 136, "spin_polarisation_of_current_percent": 64}, "ground_state": {"method": "r²SCAN+U", "program": "dft", "energy_above_hull_meV_per_atom": 94, "magnetic_order": "ferromagnetic"}, "notes_on_the_results": {"notes": ["The plasma frequency is 1.07 eV in the ab plane and 1.27 along c, with a root mean square of 1.14.", "The resistivity times λ is 136 × 10⁻¹⁶ Ω m² in the ab plane and 79.9 along c, with a harmonic mean of 110.", "The mean plasma frequency is 1.04 eV for the majority spin and 0.48 eV for the minority spin, which add in squares. In these sums the two spins have 0.02 and 0.14 states per eV and atom, with root-mean-square velocities of 4.98 and 0.91 × 10⁵ m/s. With one relaxation time, the current's spin polarisation is 64%, in favour of the majority spin.", "The remaining notes are on the crystal's structure and ground state.", "The crystal comes out as a metal with its U, which suits insulators: a U favours moments, and an order of charges or orbitals that would open a gap can be missed."]}, "run_times": {"this_property": ["r²SCAN+U single point with band energies, 3 runs (10 atoms, 1,024 k-points, spin-polarised): from 33 s (bands at 125 k-points) to 47 s (bands at 320 k-points) on 16 vCPUs (AMD EPYC), summing to 1.9 min.", "BoltzTraP2, band interpolation and Boltzmann transport, 2 runs (10 atoms, 2 bands): 3 s (125 irreducible k-points) and 3 s (294 irreducible k-points) on 4 vCPUs (AMD EPYC).", "Together these used 31 vCPU-minutes."]}}